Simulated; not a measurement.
{"formula": "Sm3Cu3Sb4", "space_group": "I-43d", "property": "electric field gradients and quadrupole couplings", "method": {"name": "r²SCAN", "program": "our DFT code", "known_error": "In our tests on 74 crystals, 83 quadrupole couplings of various elements lay typically 10% from the measured ones, and within 25% four times in five, though small ones can be far off."}, "notes": ["The gradients are for atoms at rest. Vzz is the tensor's principal value of largest size. A coupling is the size of eQVzz/h, for the isotope's tabulated quadrupole moment Q (Stone, IAEA, INDC(NDS)-0833, 2021).", "Spin–orbit coupling is left out, which can move the gradients at and beside Sb. In our tests it moved some heavy elements' by next to nothing, and Bi's in Bi₂Se₃ by over half.", "Any hyperfine field from the 4f moments of Sm is left out.", "The remaining notes are on the crystal's structure and ground state.", "Sm is calculated as trivalent, with its 4f electrons held in the core, so their moment and levels are left out. Its PAW file is pslibrary's, regenerated with an added f projector that was set by agreement with VASP.", "Sm's empty 4f level may really lie below the conduction band, and narrow the gap.", "With spin–orbit coupling a gap in r²SCAN is usually too narrow, so it needn't be nearer the real one than the gap without.", "The ground state's values with spin–orbit coupling are our DFT code's without it, plus the changes that VASP finds in r²SCAN, since our DFT code can't add it with our PAW files that hold 4f electrons in the core."], "caution": "The crystal's structure or ground state is in some doubt; see the notes after the results.", "structure": {"cell": {"a": 9.663}, "sites": [["Sm", "12a", 0.375, 0, 0.25], ["Cu", "12b", 0.875, 0, 0.25], ["Sb", "16c", 0.0786, 0.0786, 0.0786]], "relaxed_in": "r²SCAN", "starting_structure": "a calculated one from the Materials Project"}, "values": {"sites": {"Sm": {"Vzz_1e21_V_per_m2": null}, "Cu": {"Vzz_1e21_V_per_m2": 0.074, "asymmetry": 0.0, "Vzz_axis": "along ⟨100⟩", "isotope": "63Cu", "quadrupole_coupling_size_MHz": 0.394, "highest_NQR_line_MHz": 0.197}, "Sb": {"Vzz_1e21_V_per_m2": -17.3, "asymmetry": 0.0, "isotope": "121Sb", "quadrupole_coupling_size_MHz": 227, "highest_NQR_line_MHz": 68.2}}}, "ground_state": {"method": "r²SCAN", "program": "our DFT code", "energy_above_hull_meV_per_atom": 0, "magnetic_order_without_4f_moments": "none"}, "notes_on_the_results": {"notes": ["In 10²¹ V/m², Vzz comes out as +6.12 (asymmetry 0.00) at Sm. That isn't given as a value, since the 4f electrons are frozen as a round shell, which leaves out their own gradient.", "Among the atoms of Cu, Vzz lies along 3 different directions.", "By Löwdin's projections, Cu's d orbitals hold 9.72 electrons, and dxy + dx²−y² − (dxz + dyz)/2 − dz² is +0.01, with z along the axis of Vzz. These counts move charge from anions to cations, so they compare only between sites with like neighbours, and to about 0.03 electron. A positive imbalance makes Vzz more positive, but uneven p orbitals, which aren't counted, often outweigh it.", "The remaining notes are on the crystal's structure and ground state.", "The ground state's band edges weren't searched for again with spin–orbit coupling, so its gap with that may be too wide.", "Without spin–orbit coupling, a narrow gap in r²SCAN of a compound of Sb, Te, Hg or Tl can be too wide as well as too narrow."]}, "run_times": {"this_property": ["Our DFT code, r²SCAN single point with electric field gradients (20 atoms, 5×5×5 k-mesh): 38 s on 4 vCPUs (AMD EPYC).", "Our DFT code, r²SCAN single point (20 atoms, 5×5×5 k-mesh): 42 s on 4 vCPUs (AMD EPYC).", "Together these used 5.3 vCPU-minutes."]}}